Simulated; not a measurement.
{"step": "CHCHCHCHC* → CCHCHCHC* + H*", "face": "Pt(111)", "about": "Part of a network of reactions for the thermal atomic layer deposition of Pt on itself. The slab was cut from the crystal at rev-vdW-DF2's lattice (a = 3.954 Å), and is 6.8 Å thick, with its lowest 50% of atoms held. In rev-vdW-DF2's tests of this slab with Cl, CO and an adatom, a finer k-mesh than the energies' moved an energy of adsorption by up to 0.02 eV (1.5%), a wider cell (where the site was the same) by 0.03 eV (1.7%), and more held layers by 0.04 eV (2.7%), where the percentages are of those energies' mean size.", "method": "Plane-wave PAW DFT in our DFT code. rev-vdW-DF2 made the structures and vibrations, from starts that learned potentials proposed, and r²SCAN+rVV10, optB88-vdW and RPBE are single points on those structures. optB88-vdW is close kin to rev-vdW-DF2, so their agreement shows little, and RPBE has no dispersion, so it binds large fragments too weakly. A star marks what is adsorbed. Each fragment is alone in its cell on a clean face, where a film that grows is crowded and rough. Energies are electronic, with no zero-point energy unless they say so. The slab is Pt76, with its lowest 38 atoms held, in a cell of 1.29 nm² by 25 Å, with a dipole correction. Its k-mesh is 2×2 shifted for structures and 3×3 shifted for energies, which are extrapolated from a Gaussian smearing of 0.2 eV. Each energy had a search for lower electronic states. rev-vdW-DF2's also tested for a magnet, and the other methods have spin only where it found one. Wavenumbers are with the slab held still, so by the reduced mass the stretch of a bond to one of its atoms is too low, by up to about half where that atom is much the lighter. Reactants and products are each at their lowest found, and apart, from runs that aren't among those timed here. Atoms count as bonded within 1.22 times the sum of their covalent radii plus 0.1 Å, and hollows of different stacking aren't told apart.", "search": "The learned potential PET-MAD began 18 scans and 40 guesses with the bonds half made, and refined the lowest, which it also tried at 24 other places. Another learned potential climbed from 32 copies of the lowest tops. DFT tried 3 of the lowest paths, and a lower one may exist. Moves between sites and conformers are taken to be faster than the step. One calculator jumped between all these structures, which is the likely cause of any warning on its trajectory's energy.", "known_errors": ["Against 15 barriers of small molecules on Ru, Rh, Ir and NiAl, derived from measurements (three are those of functionals that match molecular beams, one of them RPBE), the mean absolute error was 0.41 eV (46% of the mean size) in rev-vdW-DF2, 0.50 (55%) in r²SCAN+rVV10, 0.35 (39%) in optB88-vdW and 0.16 (18%) in RPBE. On average rev-vdW-DF2 put the 7 from the gas 0.56 eV (77%) too low, the 5 splittings on the surface 0.29 eV (31%) too low and the 3 recombinations 0.28 eV (22%) too high. In rev-vdW-DF2, 29 differences between them of over 0.2 eV (0.87 on average) were 58% off, and 86% had the right sign. So rev-vdW-DF2 missed our pass mark (0.2 eV and 25%, with differences under 50% off and 85% right in sign). RPBE met it. Trends between faces are barely tested. No measured case had a halogen, a precursor or a large ligand, or was on Mo or a silicide.", "A random 162 steps were searched again on PET-MAD alone, about three times as hard and from another seed. In rev-vdW-DF2 its top was over 0.1 eV lower (about 14% of a typical barrier) in 24, and that much higher in 11. Only 10 of the lower ones were converged saddles that lead to the products, and those were at most 0.5 eV lower.", "As a test of the program alone, VASP made r²SCAN+rVV10 single points on the same structures for 1099 steps of smaller fragments without spin. Its barriers differed from our DFT code's by a mean 0.004 eV (0.6% of their mean size), and by at most 0.03."], "outcome": "The top is a saddle that was converged on DFT's forces, with a negative curvature along its mode. DFT relaxations from its two sides gave the structures before and after it. Those could stop at 0.05 eV/Å, so either may be a shelf and no true minimum.", "top_above_the_reactants_eV": {"rev-vdW-DF2": 0.6, "r²SCAN+rVV10": 0.57, "optB88-vdW": 0.63, "RPBE": 0.58, "range": "0.06 eV, 10% of their mean size (0.06 eV without RPBE)"}, "reaction_energy_eV": {"rev-vdW-DF2": -0.16, "r²SCAN+rVV10": -0.11, "optB88-vdW": -0.2, "RPBE": -0.37, "range": "0.26 eV, 124% of their mean size (0.09 eV without RPBE)", "signs": "agree"}, "rates": {"about": "By transition-state theory, at kT/h over the highest in free energy of the top and the two sides, with no tunnelling, diffusion or count of equivalent paths. Where two fragments meet, a constant is per site, and is to be multiplied by both coverages. The adsorbate's atoms vibrate harmonically on a rigid slab, with imaginary modes and those under 50 cm⁻¹ raised to that, which understates the entropy of what is loosely bound.", "°C": [200, 300, 400], "forward": {"rev-vdW-DF2_zero_point_change_to_the_top_eV": -0.14, "rev-vdW-DF2_prefactor_over_the_top_at_300_°C_per_s": "2.7e+13", "log10_rate_constant_per_s": {"rev-vdW-DF2": [8.5, 9.4, 10.1], "r²SCAN+rVV10": [8.8, 9.7, 10.3], "optB88-vdW": [8.1, 9.1, 9.9], "RPBE": [8.7, 9.6, 10.2], "range": [0.7, 0.6, 0.4], "range_without_RPBE": [0.7, 0.6, 0.4]}}, "backward": {"rev-vdW-DF2_zero_point_change_to_the_top_eV": 0.03, "rev-vdW-DF2_prefactor_over_the_top_at_300_°C_per_s": "4.1e+12", "log10_rate_constant_per_s": {"rev-vdW-DF2": [4.3, 5.7, 6.8], "r²SCAN+rVV10": [5.1, 6.4, 7.3], "optB88-vdW": [3.4, 5.1, 6.2], "RPBE": [2.2, 4.0, 5.3], "range": [2.9, 2.4, 2.0], "range_without_RPBE": [1.7, 1.3, 1.1]}}}, "in_rev-vdW-DF2": {"apart": {"CHCHCHCHC*": "C to 3 Pt; C to 1 Pt (×3); C to 2 Pt", "CCHCHCHC*": "C to 3 Pt (×2)", "H*": "H to 3 Pt"}, "along_the_path": {"before": {"eV_against_the_top_on_the_structures_mesh": -0.59, "parting_C8–H9_Å": 1.1, "bonded": "C to 3 Pt; C to 1 Pt (×3); C to 2 Pt"}, "top": {"eV_against_the_top_on_the_structures_mesh": 0.0, "parting_C8–H9_Å": 1.43, "bonded": "C to 3 Pt (×2); C to 1 Pt (×2); H to 1 Pt"}, "after": {"eV_against_the_top_on_the_structures_mesh": -0.54, "parting_C8–H9_Å": 2.52, "bonded": "C to 3 Pt (×2); H to 1 Pt"}}, "at_the_top": {"bonds_to_the_slab_Å": {"C1–Pt(s)": [1.96, 1.99, 2.1], "C2–Pt(s)": [2.37], "C6–Pt(s)": [2.35], "C8–Pt(s)": [2.0, 2.08, 2.13], "H9–Pt(s)": [1.66]}, "own_bonds_Å": {"C1–C2": 1.43, "C2–H3": 1.09, "C2–C4": 1.41, "C4–H5": 1.09, "C4–C6": 1.42, "C6–H7": 1.09, "C6–C8": 1.44}, "bader_charge_e": -0.24, "bader_charges_e": {"C1": -0.24, "C2": -0.02, "H3": 0.08, "C4": 0.01, "H5": 0.06, "C6": -0.02, "H7": 0.07, "C8": -0.26, "H9": 0.07}, "work_function_eV": {"clean": 5.95, "with_it": 5.08}, "d_band_centre_of_the_bonded_atoms_when_clean_eV": -2.18, "largest_move_of_a_slab_atom_Å": 0.22, "wavenumbers_cm-1": "633i 119 213 229 311 383 403 459 509 554 594 644 729 841 852 911 974 1110 1182 1196 1326 1411 1413 1881 3057 3063 3089", "structure_Å": "C1 0.00 0.00 1.15; C2 -0.65 0.63 2.25; H3 -0.11 1.41 2.79; C4 -1.90 0.22 2.75; H5 -2.32 0.80 3.59; C6 -2.70 -0.84 2.26; H7 -3.60 -1.09 2.83; C8 -2.29 -1.73 1.21; H9 -2.72 -3.00 1.70; Pt(s) -0.63 -1.58 0.12; Pt(s) -1.09 1.43 0.06; Pt(s) 1.67 0.19 0.13; Pt(s) -3.39 -0.30 0.08; Pt(s) -3.02 -3.32 0.10"}}, "run_times": ["a search for a fragment's poses with the learned potential PET-MAD (85 atoms): 866 s on 16 vCPUs (Intel Xeon).", "a search for a step's saddles with the learned potential PET-MAD (85 atoms): 1,575 s on 16 vCPUs (Intel Xeon).", "rev-vdW-DF2 search for a saddle and its ends in our DFT code, with the learned potential PET-MAD choosing the steps, 2 runs (85 atoms): 777 to 1,270 s each on 16 vCPUs (AMD EPYC).", "rev-vdW-DF2 relaxation of a slab in our DFT code (76 atoms): 85 s on 16 vCPUs (Intel Xeon).", "rev-vdW-DF2 single point on a slab in our DFT code, with a search for lower electronic states, 3 runs (76 to 85 atoms): 26 to 482 s each on 16 vCPUs (AMD EPYC).", "r²SCAN+rVV10 single point on a slab in our DFT code, with a search for lower electronic states, 2 runs (76 to 85 atoms): 201 to 1,472 s each on 16 vCPUs (AMD EPYC, Intel Xeon).", "optB88-vdW single point on a slab in our DFT code, with a search for lower electronic states, 2 runs (76 to 85 atoms): 106 to 115 s each on 16 vCPUs (AMD EPYC, Intel Xeon).", "RPBE single point on a slab in our DFT code, with a search for lower electronic states, 2 runs (76 to 85 atoms): 82 to 88 s each on 16 vCPUs (AMD EPYC, Intel Xeon).", "searches for saddles and their ends with a learned potential, and not DFT (85 atoms): 27 s on one shared H100.", "rev-vdW-DF2 force constants of an adsorbate by finite differences in our DFT code, 2 runs (85 atoms): 746 to 757 s each on 16 vCPUs (AMD EPYC)."]}